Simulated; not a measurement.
{"formula": "UHSeI", "space_group": "R3m", "property": "refractive index and optical absorption", "method": {"name": "r²SCAN+rVV10 by independent particles, moved to HSE06's gap, without excitons, local fields, phonons or spin–orbit coupling", "program": "dft"}, "notes": ["The remaining notes are on the crystal's structure and ground state.", "A partly filled 5f shell has several states in r²SCAN, and a calculation can end in one that is up to 0.1 eV per atom above the lowest, with another gap and another ranking of the magnetic orders.", "The ground state's moments on uranium are the spins alone, without the orbital moments that spin–orbit coupling brings. The real moments on uranium, and their order, may be quite different, or they may vanish.", "r²SCAN puts the filled 5f levels of uranium too high and the empty ones too low, so the real gap may be much wider than r²SCAN's.", "r²SCAN+rVV10 can choose the wrong magnetic order, or give one to a crystal that really has none."], "caution": "Some of these results are doubtful; see the notes after them.", "values": {"refractive_index_at_589_nm": null, "onset_of_direct_absorption_at_1_per_μm_eV": null}, "structure": {"cell": {"a": 3.921, "c": 21.504}, "sites": [["U", "3a", 0, 0, 0], ["H", "3a", 0, 0, 0.3403], ["Se", "3a", 0, 0, 0.5866], ["I", "3a", 0, 0, 0.7691]], "relaxed_in": "r²SCAN+rVV10", "starting_structure": "a calculated one from the Alexandria database"}, "ground_state": {"method": "r²SCAN+rVV10", "program": "dft", "energy_above_hull_meV_per_atom": 48, "magnetic_order": "ferromagnetic"}, "notes_on_the_results": {"notes": ["The unshifted direct gap is under 0.15 eV. The dipoles grow as one over that gap, and a shift doesn't shrink them, so the absorption near the edge can be far too high. So none of the figures in these notes is given as a value.", "Optical spectrum by independent particles, in the DFT code with r²SCAN+rVV10, without excitons, local fields, phonons or spin–orbit coupling. Every transition is moved up by 2.18 eV, which makes the least direct gap 2.33 eV, as in HSE06. The band gap in HSE06 is 2.09 eV, and without phonons nothing is absorbed between the two.", "The transition across r²SCAN+rVV10's least direct gap, at Γ, is weak: its Kane energy 2|p|²/m is 0.11 eV, as a mean over polarisations (0.16 across c and 0.00 along c). That is summed over the 2 transitions within about 0.03 eV of the lowest. The first one at that point whose mean Kane energy is 1 eV or more lies 2.15 eV higher. But absorption is strong just above that gap, from transitions at other k-points, so this one doesn't describe the edge, which is given no Kane energy.", "Averaged over polarisations, absorption reaches 1 per μm (10⁴ cm⁻¹) at 2.33 eV, which is 0.23 eV above the band gap of 2.09 eV, and 10 per μm at 2.33 eV. At 589 nm (2.10 eV) there is none.", "Some polarisation reaches 1 per μm at 2.33 eV, and at 2.67 eV all of them do, a spread of 0.34 eV. By axis, it is first reached at 2.33 eV across c and 2.67 eV along c.", "Up to 9 eV, the mean ε₂, smoothed by 0.1 eV, has peaks of 21 at 2.8 eV and 7.8 at 5.5 eV.", "With the ions held, the mean permittivity is 8.31 in the static limit, for a long-wave index of 2.88 and a birefringence of 0.699. At 589 nm the mean refractive index is 3.72 (4.19 across c and 2.54 along c), with a birefringence of 1.649. The mean index rises by 0.4197 from 656 to 486 nm, for an Abbe number of 6.5, which doesn't count, since the crystal absorbs at or near those wavelengths.", "Sunlight (AM1.5G) offers 12.6 mA/cm² above the band gap of 2.09 eV, of which a film 500 nm thick on a mirror, with no reflection at its front, absorbs 8.6 by direct transitions. With only the radiative loss of a perfect absorber with that gap, the film's efficiency would be 14.0%.", "The shift exceeds the gap that it corrects, so the strength of the absorption near the edge is uncertain. In a magnet one shift for all transitions is crude, and those within an ion's own shell, which colour many such crystals, are missing. Local fields would lower the index and the absorption most for light polarised perpendicular to its layers. With uranium, spin–orbit coupling could lower the edge by anything from almost nothing to about 1.2 eV, and no value from this spectrum is corrected for that. If p, d or f levels of uranium and I form a band edge, spin–orbit coupling mixes them, which can brighten a weak or forbidden transition, though not one that parity forbids, and can shrink the spread between polarisations. r²SCAN+rVV10 misplaces the f levels of uranium, so the transitions from or to them are unreliable."], "on_the_method": {"known_error": "Our tests don't cover a spectrum that fails its checks."}}, "run_times": {"this_property": ["HSE06 single point with band energies, 2 runs (4 atoms, 81 k-points, bands at 7 k-points, spin-polarised): 80 s to 2.0 min each on 16 vCPUs (AMD EPYC).", "PBEsol+U single point, 4 runs (4 atoms, 32 k-points, spin-polarised): 4 to 41 s each on 4 vCPUs (Intel Xeon), summing to 63 s.", "PBEsol+U search for the lowest filling of the orbitals (4 atoms, 32 k-points, spin-polarised, light settings): 45 s on 4 vCPUs (Intel Xeon).", "r²SCAN+rVV10 single point with independent-particle optics, 2 runs (4 atoms, 512 k-points, spin-polarised): 66 s (1 k-point for the optics, 18 empty bands) and 3.7 min (31 empty bands, k·p interpolation between the k-points) on 4 vCPUs (Intel Xeon).", "Together these used 79 vCPU-minutes."]}}